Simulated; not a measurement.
{"formula": "C8H5Br3FNO", "space_group": "P-1", "property": "spin–orbit splittings at the band edges", "method": {"name": "r²SCAN with spin–orbit coupling", "program": "dft", "known_error": "In our tests on 11 semiconductors with no atom heavier than tellurium, r²SCAN's split-off energies were typically 5% under the measured ones (in Carrier and Wei, arXiv:cond-mat/0403409), while its gaps are usually too narrow, and its spin splittings have had only one test against measurement (Sakano et al., arXiv:1205.3005)."}, "notes": ["The bands, and so the gap, were made self-consistent with spin–orbit coupling, with no atom moved.", "The crystal has an inversion, which with time reversal keeps every level twofold, so no band's spins are split.", "Coordinates of k are in the reciprocal axes of the conventional cell.", "The remaining notes are on the crystal's structure and ground state.", "In a crystal of molecules, the gap in r²SCAN+rVV10 was typically 35 to 45% narrower than by G₀W₀ in our tests."], "values": {"r²SCAN_gap_without_the_coupling_eV": 2.81, "r²SCAN_gap_with_the_coupling_eV": 2.81, "valence_top_at": "zone-boundary point k = (0.5, 0, 0)", "conduction_bottom_at": "near k = (0.5, 0.21, −0.17)", "valence_spin_splitting_meV": 0, "valence_spin_splitting_coefficient_α_eV_Å": 0, "conduction_spin_splitting_meV": 0, "conduction_spin_splitting_coefficient_α_eV_Å": 0}, "structure": {"cell": {"a": 6.144, "b": 8.849, "c": 9.375, "alpha": 84.51, "beta": 91.46, "gamma": 80.8}, "sites": [["C", "2i", 0.0487, 0.0961, 0.2089], ["C", "2i", 0.0621, 0.2599, 0.3944], ["C", "2i", 0.1501, 0.2039, 0.2727], ["C", "2i", 0.1222, 0.7882, 0.5423], ["C", "2i", 0.136, 0.9529, 0.7316], ["C", "2i", 0.2223, 0.8962, 0.608], ["C", "2i", 0.3551, 0.7585, 0.3343], ["C", "2i", 0.3831, 0.6711, 0.1977], ["H", "2i", 0.1147, 0.0508, 0.1125], ["H", "2i", 0.0922, 0.6528, 0.3801], ["H", "2i", 0.2155, 1.0375, 0.7796], ["H", "2i", 0.2945, 0.2452, 0.2304], ["H", "2i", 0.3643, 0.9363, 0.5621], ["O", "2i", 0.4856, 0.8425, 0.3606], ["N", "2i", 0.1876, 0.7257, 0.4158], ["Br", "2i", 0.1089, 0.6175, 0.1221], ["Br", "2i", 0.4064, 0.5164, 0.7456], ["Br", "2i", 0.5017, 0.7993, 0.0492], ["F", "2i", 0.155, 0.3667, 0.4576]], "relaxed_in": "r²SCAN+rVV10", "starting_structure": "a measured one from the Crystallography Open Database"}, "ground_state": {"method": "r²SCAN+rVV10", "program": "dft", "energy_above_hull_meV_per_atom": 301, "magnetic_order": "none"}, "notes_on_the_results": {"notes": ["Without the coupling, neither edge is a threefold level that lies clear of the other bands, so no split-off energy is given.", "The remaining notes are on the crystal's structure and ground state.", "Its volume ends 7% smaller than in the measured structure from which it began. The calculation leaves out thermal and zero-point expansion."]}, "run_times": {"this_property": ["r²SCAN single point, 2 runs (38 atoms): 11 s (24 k-points) and 24 s (84 k-points) on 16 vCPUs (Intel Xeon).", "r²SCAN single point with band energies, 3 runs (38 atoms, 24 k-points): from 16 s (bands at 45 k-points) to 40 s (bands at 86 k-points) on 16 vCPUs (Intel Xeon), summing to 83 s.", "r²SCAN+SOC single point with band energies (38 atoms, 24 k-points, with a search for the band edges over many further k-points): 30 s on 16 vCPUs (Intel Xeon).", "Together these used 39 vCPU-minutes."]}}